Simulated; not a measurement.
{"formula": "BaAuGa", "space_group": "P2_13", "property": "electron–phonon coupling and superconductivity", "method": {"name": "Harmonic phonons and their coupling to the electrons by linear response in PBEsol, with spin–orbit coupling, and then the isotropic Eliashberg equations, with an assumed μ* of 0.13, the conventional value (arXiv:cond-mat/9604124), which we take at the phonons' root mean square energy", "program": "dft", "known_error": "In our tests on 11 heavy superconductors it gave 0.4 to 3.4 times the measured transition temperatures, and typically 0.8 times."}, "notes": ["The mesh of phonons stands for a supercell 12 Å wide. The electrons' smearing of 0.4 eV, with which the phonons were calculated, can hide a weak charge-density wave. For the sums over the Fermi surface, the phonons and their coupling were interpolated onto a much denser mesh.", "With an eighth of the points on the mesh for the Fermi surface, λ comes out within 1%. The full mesh's density of states is within 3% of the converged one. The phonons' own mesh wasn't refined. At q = (0.5, 0, 0) and q = (0.5, 0.5, 0.5) in the reciprocal axes of the cell that is given, where a distortion would double the primitive cell, the phonons are merely interpolated, so an instability there could be missed.", "A transition temperature of zero means that none was found down to 0.1 K.", "It's in PBEsol since we don't run r²SCAN's linear response with spin–orbit coupling."], "caution": "Some of these results are doubtful; see the notes after them.", "values": {"electron_phonon_coupling_lambda": 0.2, "lambda_by_the_element_that_moves": {"Ba": 0.07, "Au": 0.08, "Ga": 0.05}, "three_lowest_branches_share_of_lambda_percent": 18, "most_strongly_coupled_share_of_the_zone_that_gives_half_of_lambda_percent": 35, "superconducting_temperature_K": 0.0, "superconducting_temperature_at_other_mu_star_K": {"0.10": 0, "0.16": 0}, "superconducting_temperature_anisotropic_K": 0.0, "sommerfeld_coefficient_with_phonon_enhancement_mJ_per_K2_per_mol_of_formula_units": 2.0, "states_of_both_spins_at_fermi_level_per_eV_per_atom": 0.24, "plasma_energy_eV": 1.7, "root_mean_square_fermi_speed_1e6_m_per_s": 0.35, "coupling_weighted_logarithmic_mean_phonon_energy_meV": 8.1, "coupling_weighted_root_mean_square_phonon_energy_meV": 11, "lambda_times_mean_square_phonon_energy_meV2": 24, "phonon_energy_below_which_half_of_lambda_lies_meV": 8.6, "highest_phonon_energy_meV": 26}, "structure": {"cell": {"a": 6.969}, "sites": [["Ba", "4a", 0.1133, 0.1133, 0.1133], ["Au", "4a", 0.8359, 0.8359, 0.8359], ["Ga", "4a", 0.4119, 0.4119, 0.4119]], "relaxed_in": "r²SCAN", "starting_structure": "a calculated one from the Materials Cloud three-dimensional crystals database, as copied in the data set Massive Atomic Diversity"}, "ground_state": {"method": "r²SCAN", "program": "dft", "energy_above_hull_meV_per_atom": 0, "magnetic_order": "none"}, "notes_on_the_results": {"notes": ["The values aren't for the structure given, but for the one to which it relaxes again in PBEsol without spin–orbit coupling, where its volume is 2.8% smaller."]}, "run_times": {"this_property": ["PBEsol single point, 2 runs (12 atoms): 8 s (32 k-points) and 18 s (250 k-points) on 4 vCPUs (AMD EPYC).", "PBEsol relaxation (12 atoms, 108 k-points, 4 steps): 18 s on 4 vCPUs (AMD EPYC).", "PBEsol+SOC DFPT electron–phonon coupling with its ground state, Boltzmann resistivity and Eliashberg equations (12 atoms, 108 k-points, 4-point q-mesh, 2,048-point fine k- and q-mesh): 68 min on 60 vCPUs (AMD EPYC).", "Together these used 68 vCPU-hours."]}}